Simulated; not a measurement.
{"formula": "Ba3CuGa3", "space_group": "C2/m", "property": "magnetic ground state among collinear orders", "method": {"name": "r²SCAN", "program": "dft", "known_error": "On metals with no moment on V to Ni or in an f shell in our tests, it told rightly whether a magnet has a net moment or is an antiferromagnet in 4 of 7, gave moments to 7 of 18 that have no magnetic order, and made weak magnets' moments several times too large. Its competing phases and elements may have used any of our builds. Put on one zero, their energies agreed within 0.13 meV per atom in nine of ten, but about one magnetic run in fifty ended in another state."}, "notes": ["The moments are spins alone, and a site's is that within a sphere whose radius is about 0.4 of its atom's shortest bond.", "A label such as Ga2 counts that element's sites, in the structure's order."], "caution": "Some of these results are doubtful; see the notes after them.", "structure": {"cell": {"a": 12.907, "b": 4.439, "c": 16.075, "beta": 109.34}, "sites": [["Ba", "4i", 0.0161, 0, 0.3904], ["Ba", "4i", 0.109, 0, 0.9238], ["Ba", "4i", 0.247, 0, 0.2377], ["Cu", "4i", 0.2892, 0, 0.6144], ["Ga", "4i", 0.2943, 0, 0.4608], ["Ga", "4i", 0.4033, 0, 0.9177], ["Ga", "4i", 0.4514, 0, 0.7637]], "relaxed_in": "r²SCAN", "starting_structure": "a calculated one from the Alexandria database"}, "values": {"magnetic_order": "antiferromagnetic", "kind_of_order_is_decided_in_this_method": true, "net_moment_μB_per_formula_unit": 0.0, "site_moments_μB": {"Ga2": [0.12, -0.12], "Ga3": [0.09, -0.09]}, "list_of_orders": [{"order": "the ground state's order", "energy_meV_per_magnetic_atom": -9.9}, {"order": "no moments", "energy_meV_per_magnetic_atom": 0}]}, "ground_state": {"method": "r²SCAN", "program": "dft", "energy_above_hull_meV_per_atom": 88}, "notes_on_the_results": {"notes": ["By their coarse meshes of k-points, the list's energies can be several meV off.", "Spins are opposed in all of the Ga2–Ga3 pairs at 2.74 Å and in none of the Ga2–Ga2 pairs at 2.98 Å. Only some starts reach its moments, and DFT often gives such a metal moments that the real one lacks, so this one's may not be real.", "This is the lowest state found from eight collinear starts. The list's distances and energies, per magnetic atom, are from rougher runs with fewer k-points, on the structure relaxed from parallel spins. With the two compared states relaxed and with the full k-points, this state lies 17.9 meV per magnetic atom below the state without moments. The atoms that count as magnetic here are 2/3 of the Ga."]}}